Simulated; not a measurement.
{"material": "Fm-3m Pd(100) on Fm-3m TaN(100)", "family": "joints between two conductors", "design": {"substrate": "TaN Fm-3m", "film": "Pd", "fit": 1}, "method": "One abrupt interface between two stoichiometric slabs in vacuum, at 0 K, with the film strained to the substrate. Indices are on the axes of each space group's standard setting. Each crystal was relaxed beforehand in r²SCAN+rVV10 in VASP. The learned potential PET-MAD ranked its faces and endings, and with D3 chose the arrangement, and but for magnetic metals and some other magnets set the film's thinning and inner displacements and each slab's far face, which DFT holds as they are. r²SCAN+rVV10 in our DFT code (PAW, 480 eV, dipole correction) relaxed up to 6 Å on each side of the interface, and the same atoms of each slab alone, for up to three pairs of endings. The values are those of the pair with the highest work of separation less the cost of its two cuts, which is the potential's less what the bare slabs gain in DFT.", "check_against_measurements": {"summary": "The works were compared with published values for 30 pairs. The 6 pairs of solid elements, whose values rest on estimated surface energies, were 0.27 J/m² off (root mean square), but the 24 of a metal on a carbide, nitride or boride, mostly measured as liquid drops and then raised by 28% (the median by which the solid metals' calculated surface energies exceed their liquids' measured surface tensions), were 1.3 J/m² too high on average, and their differences hardly beat predicting none (1.15 against 1.26 J/m²). The work functions of 41 faces, nearly all of elements, were 0.31 eV off, and 0.11 eV too low on average. Works between other compounds, and the distance, are unchecked. About a fifth of the library was added after this comparison: most of its magnets, ordered alloys and semimetals, every crystal of over 24 atoms, and those with Pr, Nd or a noble gas.", "properties": {"work of separation": {"bar": "missed, with an error in a change of 1.18 J/m², against a bar of 0.45 and 1.44 for predicting no change", "least_change_taken_as_resolved": "1.45 J/m²"}, "contact potential": {"bar": "missed, with an error in a change of 0.41 eV, against a bar of 0.30 and 0.82 for predicting no change", "least_change_taken_as_resolved": "0.45 eV"}}}, "warnings": ["Nothing tests how far the two crystals would react in time, or whether this interface could be grown. Other faces, endings or oxygen contents can give very different values."], "substrate": {"formula": "TaN", "space_group": "Fm-3m", "lattice_lengths_A": [4.389, 4.389, 4.389], "face": "(100)", "cells_in_the_ending": 1, "outer_planes_before_relaxing": "TaN, TaN at 2.2 Å", "on_the_relaxed_bare_face": "each element's outermost atom lies at a depth of 0.0 Å for N and 0.4 Å for Ta", "bare_work_function_eV": 3.04}, "film": {"formula": "Pd", "space_group": "Fm-3m", "lattice_lengths_A": [3.897, 3.897, 3.897], "face": "(100)", "cells_in_the_ending": 1, "outer_planes_before_relaxing": "Pd, Pd at 1.9 Å", "note": "The lattice lengths are the unstrained crystal's, and the bare levels the strained film's.", "bare_work_function_eV": 5.17}, "fit": "5 cells of Pd(100) on 4 of TaN(100), with [031] along [011], in 38.5 Å² and 78 atoms; the film is strained by +0.7% and +0.7% in the plane and −1.0% along its normal", "values": {"work_of_separation_J_per_m2": 3.61, "shortest_distance_across_A": 2.34, "contact_potential_eV": 2.13}, "standard_errors": {}, "definitions": {"work_of_separation_J_per_m2": "The energy to part the interface into two relaxed slabs, with the film still strained.", "shortest_distance_across_A": "The shortest distance between an atom of the substrate and one of the film.", "contact_potential_eV": "The film's work function less the substrate's, on the bare faces that join."}, "search": ["the learned potential PET-MAD, with D3's dispersion, relaxed 32 placings, and has a work of separation of 3.42 J/m² for this one", "TaN ends, before relaxing and in one cell of its face, in TaN, TaN at 2.2 Å"], "other_endings": [], "bonding": "shortest distance across 2.34 Å (Pd–Ta, the film's atom first); contacts within 1.17 times their covalent radii and 0.7 Å of both atoms' shortest: Pd–Ta 23.4 per nm² at 2.34–2.80 Å", "structure": {"cell_A": [[6.206, 0.0, 0.0], [0.0, 6.206, 0.0], [0.0, 0.0, 38.4]], "symbols": "Ta N Ta N Ta N Ta N Ta N Ta N Ta N Ta N Ta N Ta N Ta N Ta N Ta N Ta N Ta N Ta N Ta N Ta N Ta N Ta N Ta N Ta N Ta N Ta N Pd Pd Pd Pd Pd Pd Pd Pd Pd Pd Pd Pd Pd Pd Pd Pd Pd Pd Pd Pd Pd Pd Pd Pd Pd Pd Pd Pd Pd Pd", "substrate_atoms": 48, "positions_from_the_learned_potential_A": [[1.27, 1.45, 7.9], [5.93, 6.11, 7.54], [5.97, 6.13, 9.83], [1.31, 1.48, 10.08], [1.26, 1.46, 12.29], [5.91, 6.11, 12.08], [6.14, 6.12, 14.38], [1.25, 1.72, 14.38], [1.36, 1.4, 16.5], [5.86, 6.2, 16.67], [5.94, 6.15, 18.99], [1.32, 1.48, 18.62], [1.27, 4.55, 7.9], [5.93, 3.0, 7.54], [5.97, 3.02, 9.83], [1.31, 4.58, 10.08], [1.26, 4.57, 12.29], [5.91, 3.01, 12.08], [5.92, 3.24, 14.39], [1.51, 4.55, 14.38], [1.2, 4.66, 16.51], [6.0, 2.96, 16.65], [5.95, 3.04, 18.94], [1.26, 4.62, 18.63], [4.38, 1.45, 7.9], [2.83, 6.11, 7.54], [2.87, 6.13, 9.83], [4.42, 1.48, 10.08], [4.36, 1.46, 12.29], [2.8, 6.11, 12.08], [2.82, 0.13, 14.38], [4.62, 1.44, 14.38], [4.3, 1.54, 16.51], [2.89, 6.06, 16.67], [2.84, 6.13, 19.21], [4.39, 1.49, 18.62], [4.38, 4.55, 7.9], [2.83, 3.0, 7.54], [2.87, 3.02, 9.83], [4.42, 4.58, 10.08], [4.36, 4.57, 12.29], [2.8, 3.01, 12.08], [3.04, 3.02, 14.38], [4.35, 4.82, 14.38], [4.44, 4.51, 16.51], [2.76, 3.09, 16.66], [2.83, 3.04, 18.99], [4.39, 4.56, 18.63], [1.61, 2.4, 30.86], [2.23, 4.26, 28.96], [1.61, 2.4, 27.05], [2.24, 4.26, 25.15], [1.62, 2.39, 23.22], [2.29, 4.26, 21.23], [2.85, 6.12, 30.86], [3.47, 1.78, 28.96], [2.85, 6.12, 27.05], [3.47, 1.78, 25.15], [2.85, 6.13, 23.22], [3.42, 1.79, 21.23], [5.33, 1.16, 30.86], [5.96, 3.02, 28.96], [5.34, 1.16, 27.05], [5.96, 3.02, 25.12], [5.32, 1.16, 23.22], [5.96, 3.02, 21.32], [0.37, 4.88, 30.86], [0.99, 0.54, 28.96], [0.37, 4.88, 27.05], [0.99, 0.54, 25.15], [0.38, 4.89, 23.22], [0.99, 0.49, 21.23], [4.09, 3.64, 30.86], [4.71, 5.5, 28.96], [4.09, 3.64, 27.05], [4.72, 5.51, 25.15], [4.09, 3.66, 23.22], [4.72, 5.56, 21.23]], "relaxed_positions_A": [[1.27, 1.45, 7.9], [5.93, 6.11, 7.54], [5.97, 6.13, 9.83], [1.31, 1.48, 10.08], [1.26, 1.46, 12.29], [5.91, 6.11, 12.08], [6.04, 6.0, 14.37], [1.08, 1.66, 14.37], [1.33, 1.41, 16.47], [5.88, 6.16, 16.67], [5.93, 6.12, 19.06], [1.32, 1.47, 18.6], [1.27, 4.55, 7.9], [5.93, 3.0, 7.54], [5.97, 3.02, 9.83], [1.31, 4.58, 10.08], [1.26, 4.57, 12.29], [5.91, 3.01, 12.08], [5.8, 3.13, 14.38], [1.46, 4.37, 14.36], [1.22, 4.63, 16.47], [5.96, 2.97, 16.66], [5.92, 3.02, 19.03], [1.22, 4.61, 18.61], [4.38, 1.45, 7.9], [2.83, 6.11, 7.54], [2.87, 6.13, 9.83], [4.42, 1.48, 10.08], [4.36, 1.46, 12.29], [2.8, 6.11, 12.08], [2.7, 0.03, 14.37], [4.56, 1.27, 14.37], [4.3, 1.5, 16.48], [2.86, 6.07, 16.68], [2.82, 6.11, 19.24], [4.38, 1.45, 18.61], [4.38, 4.55, 7.9], [2.83, 3.0, 7.54], [2.87, 3.02, 9.83], [4.42, 4.58, 10.08], [4.36, 4.57, 12.29], [2.8, 3.01, 12.08], [2.94, 2.9, 14.37], [4.18, 4.76, 14.37], [4.42, 4.52, 16.48], [2.77, 3.06, 16.66], [2.81, 3.01, 19.05], [4.35, 4.53, 18.6], [1.6, 2.38, 30.9], [2.22, 4.24, 29.0], [1.6, 2.38, 27.09], [2.22, 4.24, 25.18], [1.62, 2.37, 23.24], [2.25, 4.24, 21.23], [2.84, 6.1, 30.9], [3.46, 1.76, 29.0], [2.84, 6.1, 27.09], [3.46, 1.76, 25.19], [2.84, 6.1, 23.23], [3.43, 1.76, 21.23], [5.32, 1.13, 30.9], [5.94, 3.0, 29.0], [5.32, 1.14, 27.09], [5.95, 3.0, 25.16], [5.31, 1.12, 23.24], [5.95, 2.99, 21.37], [0.36, 4.86, 30.9], [0.98, 0.51, 29.0], [0.36, 4.86, 27.09], [0.98, 0.51, 25.18], [0.37, 4.87, 23.24], [0.98, 0.48, 21.23], [4.08, 3.62, 30.9], [4.7, 5.48, 29.0], [4.08, 3.62, 27.09], [4.7, 5.48, 25.18], [4.07, 3.63, 23.24], [4.7, 5.51, 21.23]], "largest_force_eV_per_A": 0.066}, "run_times": ["structure search with the learned potential PET-MAD and D3 (78 atoms): 192 s on 16 vCPUs (AMD EPYC).", "r²SCAN+rVV10 relaxation of a slab in our DFT code, 3 runs (30 to 78 atoms): 39 to 516 s each on 16 vCPUs (AMD EPYC, Intel Xeon).", "r²SCAN+rVV10 single point of a slab in our DFT code, 3 runs (30 to 78 atoms): 39 to 215 s each on 16 vCPUs (AMD EPYC, Intel Xeon)."]}